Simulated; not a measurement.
{"formula": "Ba5SnTe6", "space_group": "C2/m", "property": "point defect", "of": {"defect": "interstitial Ba"}, "method": {"name": "HSE06 supercell at one k-point, with the atoms held where r²SCAN+rVV10 left them after a search in PBEsol, and corrected for its size", "program": "VASP 6.6.1, with our DFT code for the band gap and the permittivities, and pydefect 0.10.1 for the correction"}, "notes": ["Charges from +2 to −2 were calculated, in a supercell of 48 atoms whose images lie 12.9 Å apart. There, at one mean-value k-point, away from Γ, VASP relaxed 14 defect structures with PBEsol, and then, with r²SCAN+rVV10, the best at each charge that the defect held. A relaxation stops, often at its first step in the second functional, once it is predicted to gain under 4 meV more in the first or 8 meV in the second, and that gain is counted. One that runs out of steps may have up to 50 meV left. The size correction (after Kumagai and Oba) uses a static permittivity of 24 to 33 by axis.", "The remaining notes are on the crystal's structure and ground state.", "The gap in r²SCAN+rVV10 is typically 20 to 30% too narrow, by our tests.", "With spin–orbit coupling a gap in r²SCAN+rVV10 is usually too narrow, so it needn't be nearer the real one than the gap without."], "caution": "Some of these results are doubtful; see the notes after them.", "values": {"host_band_gap_eV": 2.3, "stable_charges": [2, 1, 0], "further_charges_may_be_stable": true, "transition_levels": [{"charges": "+2/+1", "above_valence_band_eV": 1.54, "below_conduction_band_eV": 0.76}, {"charges": "+1/0", "above_valence_band_eV": 1.63, "below_conduction_band_eV": 0.67}]}, "structure": {"cell": {"a": 8.472, "b": 14.67, "c": 8.472, "beta": 109.51}, "sites": [["Ba", "2a", 0, 0, 0], ["Ba", "4g", 0, 0.3315, 0], ["Ba", "4h", 0, 0.1661, 0.5], ["Sn", "2d", 0, 0.5, 0.5], ["Te", "4i", 0.2618, 0, 0.7429], ["Te", "8j", 0.2403, 0.34, 0.7414]], "relaxed_in": "r²SCAN+rVV10", "starting_structure": "a calculated one from the Alexandria database"}, "ground_state": {"method": "r²SCAN+rVV10", "program": "our DFT code", "energy_above_hull_meV_per_atom": 37, "magnetic_order": "none"}, "notes_on_the_results": {"notes": ["VASP then ran HSE06 on five of the defect's structures and on the perfect cell, with the atoms held. Those are the states that were stable in r²SCAN or might become so, and the hybrid hasn't tested any other charge. The valence-band top is the perfect cell's highest level, moved by r²SCAN's step from its k-point to the true top, and the gap of 2.3 eV is HSE06's by our DFT code. These values leave out spin–orbit coupling, which narrows the ground state's gap by 0.13 eV.", "The study in r²SCAN has these doubts. A charge more negative than 0 would be unusual for this defect, and isn't counted. Whether a charge more negative than 0 is stable isn't known, since that turns on an energy that this method can't give. The hybrid ran only on its structures, so a level beside a charge of −1 isn't settled here either.", "As the Fermi level rises through the gap, the defect's charge seems to go from +2 to +1, then 0, then −1, then −2. (+2/+1) lies 1.54 eV above the valence-band top and 0.76 eV below the conduction-band bottom. (+1/0) lies 1.63 eV above the valence-band top and 0.67 eV below the conduction-band bottom. (0/−1) isn't settled, and came out 2.12 eV above the valence-band top and 0.17 eV below the conduction-band bottom. (−1/−2) isn't settled, and came out 2.21 eV above the valence-band top and 0.09 eV below the conduction-band bottom.", "Counting from the valence-band top, the study from r²SCAN+rVV10's energies, in the same gap, has (+2/+1) at 1.48 eV; (+1/0) at 1.70 eV; (0/−1) at 2.02 eV; (−1/−2) at 2.19 eV. Not all of that study's levels are settled.", "At a charge of +2, it has 1 Sn at 3.31 Å and 6 Te at 3.36 to 3.74 Å, and one Sn atom has moved 3.0 Å away from it. At a charge of +1, with one unpaired electron and 53% of the atoms' spin on one Sn, it has 1 Sn at 3.41 Å and 6 Te at 3.41 to 3.73 Å, and one Sn atom has moved 3.3 Å away from it. At a charge of 0, it has 1 Sn at 3.12 Å and 3 Te at 3.28 Å, and one Sn atom has moved 2.2 Å away from it. At a charge of −1, with one unpaired electron and 59% of the atoms' spin on one Sn, it has 1 Sn at 3.09 Å and 4 Te at 3.33 to 3.52 Å, and one Sn atom has moved 2.5 Å away from it. At a charge of −2, it has 1 Sn at 3.11 Å and 4 Te at 3.36 to 3.54 Å, and one Sn atom has moved 2.6 Å away from it.", "That near the conduction-band bottom, and at so high a charge, (−1/−2) may not lie in the gap at all, given the error of the correction for the cell's size. At a charge of −1 or −2 the defect has more electrons than its kind usually holds. The extra electrons may be trapped on the host's atoms beside it, and no run shows whether they would be lower if trapped far away.", "Only its likeliest places were calculated, so a lower one may have been missed. At a charge of +2, +1, 0, −1 and −2 it has pushed one Sn so far that it may have taken that atom's site, and left that atom as the interstitial. The two may then cost less apart. Only the nearest neighbours are listed, so longer bonds may be left out.", "The charge +1 is stable by only 0.04 eV, which is within this method's error, so it may not be stable at all."], "on_the_method": {"known_error": "This sort of defect wasn't checked systematically, but donors' levels deeper than 0.1 eV were 0.3 eV from measured ones on average, and anion vacancies' 0.5 eV."}}, "run_times": {"this_property": ["Our DFT code, r²SCAN single point, 2 runs (12 atoms): 12 s (3×3×3 k-mesh) and 26 s (84 k-points) on 4 vCPUs (AMD EPYC).", "Our DFT code, r²SCAN single point with band energies, 2 runs (12 atoms, 3×3×3 k-mesh): 12 s (bands at 37 k-points) and 16 s (bands at 52 k-points) on 16 vCPUs (AMD EPYC).", "Our DFT code, r²SCAN single point with band energies (12 atoms, 3×3×3 k-mesh, bands at 10 k-points): 16 s on 4 vCPUs (AMD EPYC).", "Our DFT code, HSE06 single point with band energies, 2 runs (12 atoms, 3×3×3 k-mesh): 2.9 min (bands at 1 k-point) and 3.9 min (bands at 4 k-points) on 16 vCPUs (AMD EPYC).", "Our DFT code, r²SCAN single point with band energies (12 atoms, 36 k-points, bands at 4 k-points): 23 s on 4 vCPUs (AMD EPYC).", "Our DFT code, r²SCAN DFPT Γ-point phonons, permittivity and Born charges with their ground state (12 atoms, 32 k-points, further k-points of its own for the field's response): 67 s on 16 vCPUs (AMD EPYC).", "Our DFT code, r²SCAN DFPT Γ-point phonons with their ground state (12 atoms, 5×5×5 k-mesh): 1.8 min on 16 vCPUs (AMD EPYC).", "pydefect, finite-size charge corrections, 20 runs: 2 to 3 s each on 4 vCPUs, summing to 41 s.", "Its runs, timed or not, include those on the perfect crystal, and the semilocal search for the defect's structures."]}}